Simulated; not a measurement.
{"formula": "SrMg2Sb1.476As0.524", "space_group": "P-3m1", "property": "random alloy", "of": {"alloy": "SrMg2(Sb1-xAsx)2", "x": 0.262}, "method": {"name": "r²SCAN+rVV10 on a special quasirandom cell of 105 atoms, at 0 K and without the entropy of mixing; the gap is HSE06's without spin–orbit coupling, self-consistent on one k-point, plus what a dense mesh adds in the end members, and with degenerate band edges averaged", "program": "The DFT code, and icet 4.0 for the arrangement", "known_error": "In our tests on 150 semiconductors to which it gave 1 to 4 eV, HSE06 missed the measured gap by 0.3 eV on average, and was up to about 1 eV too narrow in ionic ones; in 15 alloys, mostly of tetrahedral semiconductors, its bowing was 0.2 eV off on average."}, "notes": ["A point with no name holds a band edge of an end member, and in the alloy may lie on a valley's slope.", "The distances are means over each shared site's 4 nearest atoms.", "Coordinates of k are in the reciprocal axes of the conventional cell."], "structure": {"cell": {"a": 4.627, "c": 7.72}, "sites": [["Sr", "1a", 0, 0, 0], ["Mg", "2d", "1/3", "2/3", 0.3721], [{"Sb": 0.738, "As": 0.262}, "2d", "1/3", "2/3", 0.7412]], "relaxed_in": "r²SCAN+rVV10", "starting_structure": "one between the relaxed SrMg2Sb2 and SrMg2As2, both begun in the structure of SrMg2Sb2, which is a measured one from the Crystallography Open Database"}, "values": {"band_gap_eV": 1.58, "band_gap_with_spin_orbit_eV": 1.4, "gap_type": "indirect", "valence_top_at": "Γ", "conduction_bottom_at": "M", "least_direct_gap_at_the_points_calculated_eV": 2.27, "gaps_to_the_conduction_edge_at_other_points_eV": {"near k = (0, 0.42, 0.38)": 1.82}, "bowing_at_this_x_eV": 0.19, "end_members_gaps_in_this_structure_eV": {"SrMg2Sb2": 1.5, "SrMg2As2": 1.95}, "mixing_energy_meV_per_atom": 13.4, "interaction_parameter_eV_per_shared_site": 0.174, "formation_energy_eV_per_atom": -0.978, "density_g_per_cm3": 4.12, "volume_Å3_per_atom": 28.62, "volume_above_vegards_law_percent": 0.1, "mean_nearest_neighbour_distances_Å": {"Mg–Sb": 2.86, "Mg–As": 2.72}}, "ground_state": {"method": "r²SCAN+rVV10", "program": "dft", "energy_above_hull_meV_per_atom": 13}, "notes_on_the_results": {"notes": ["The gap with spin–orbit coupling is HSE06's, less the 0.18 eV that the coupling takes from r²SCAN+rVV10's gap in this cell.", "The structure is the supercell's average, in SrMg2Sb2's symmetry, and the atoms lie up to 0.16 Å from its sites. A learned potential took the relaxation's first steps, and DFT finished it.", "The formation energy is relative to fcc Sr (ferromagnetic in r²SCAN+rVV10, unlike the real metal; the moments lower that metal by about 8 meV per Sr atom), hcp Mg, rhombohedral Sb and grey As."]}, "run_times": {"this_property": ["r²SCAN+rVV10 single point, 3 runs (5 atoms): from 4 s (75 k-points) to 10 s (288 k-points) on 4 vCPUs (Intel Xeon), summing to 19 s.", "r²SCAN+rVV10 relaxation (5 atoms, 75 k-points, 4 steps): 11 s on 4 vCPUs (Intel Xeon Platinum 8259CL).", "r²SCAN+rVV10 single point with band energies, 2 runs (5 atoms, 75 k-points): 6 s (bands at 22 k-points) and 10 s (bands at 68 k-points) on 4 vCPUs (Intel Xeon Platinum 8488C).", "r²SCAN+rVV10+SOC single point with band energies, 2 runs (5 atoms, 75 k-points): 3 s (with a search for the band edges over many further k-points) and 9 s (bands at 10 k-points) on 16 vCPUs (AMD EPYC).", "The learned potential PET-MAD, first guess at the structure, which DFT may not use (5 atoms): 13 s on 4 vCPUs (AMD EPYC).", "r²SCAN+rVV10 single point, 4 runs (5 atoms): from 6 s (75 k-points, spin-polarised) to 13 s (168 k-points) on 4 vCPUs (AMD EPYC), summing to 38 s.", "r²SCAN+rVV10 relaxation (5 atoms, 75 k-points, 5 steps): 8 s on 4 vCPUs (AMD EPYC).", "r²SCAN+rVV10 relaxation (105 atoms, 2×2×2 k-mesh, 5 steps): 3.5 min on 16 vCPUs (AMD EPYC).", "r²SCAN+rVV10 single point with band energies, 4 runs (5 atoms): from 5 s (21 k-points, bands at 5 k-points) to 7 s (75 k-points, bands at 25 k-points) on 4 vCPUs (AMD EPYC), summing to 25 s.", "r²SCAN+rVV10 single point with band energies (105 atoms, 1 k-point, bands at 7 k-points): 87 s on 16 vCPUs (AMD EPYC).", "The learned potential PET-MAD, relaxations of the shaken end members, with the choice of their supercell (105 atoms): 57 s on 4 vCPUs (AMD EPYC).", "HSE06 single point with band energies, 4 runs (5 atoms, bands at 5 k-points): from 11 s (75 k-points) to 18 s (21 k-points) on 16 vCPUs (AMD EPYC), summing to 58 s.", "icet and the learned potential PET-MAD, search for a special quasirandom structure, and its relaxation to start DFT from (105 atoms): 42 s on 4 vCPUs (AMD EPYC).", "r²SCAN+rVV10+SOC single point with band energies, 2 runs (5 atoms, 21 k-points, bands at 5 k-points): 8 to 9 s each on 4 vCPUs (AMD EPYC).", "r²SCAN+rVV10+SOC single point with band energies (105 atoms, 1 k-point, bands at 2 k-points): 2.7 min on 16 vCPUs (AMD EPYC).", "HSE06 single point with unfolded bands (105 atoms, 1 k-point, bands at 3 k-points): 73 min on 32 vCPUs (AMD EPYC).", "Together these used 42 vCPU-hours.", "Of these, the runs added for a random alloy's supercell (methods run: r²SCAN+rVV10, a learned potential, HSE06, r²SCAN+rVV10+SOC) used 42 vCPU-hours.", "A calculation may also rest on runs that weren't added for it.", "Its runs, timed or not, include those on its pure end members."]}}